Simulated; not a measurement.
{"formula": "Ra2CrPaO6", "space_group": "Fm-3m", "property": "relaxed structure and formation energy", "method": {"name": "r²SCAN+U (U = 1 eV on Cr)", "program": "dft", "known_error": "On oxides and halides with a U in our tests, it missed measured formation enthalpies by 0.03 eV per atom and volumes by 1% on average."}, "notes": ["DFT took every step of the relaxation. No distortion of lower symmetry was looked for, except any that an order of spins or orbitals brings, so the crystal may be unstable against one.", "The values with spin–orbit coupling rest on a further run, with no atom moved and the spins started along c. All the others leave it out. With Pa to Cm we haven't tested the coupling's effect on the formation energy against measurement, and it can differ much between functionals and between programs.", "The hull is built from a list of measured and predicted phases of these elements, in the same method. Most of those were relaxed by a learned potential and then loosely by DFT, which in a few left the potential's cell as it was.", "The energies of the metals with a U, and of O₂, F₂ and Cl₂, each have a shift that is fitted to measured formation enthalpies.", "The formation energy is relative to bcc Ra, Cr's fitted energy, tetragonal Pa and O₂'s fitted energy.", "Our list of phases has no other structure of this formula, so none was compared.", "Nearly all the compounds of Ra from which the hull is built are copies of like elements' compounds, so a missing competing phase is likelier than usual.", "Few compounds of Pa have been made, so a missing competing phase is likelier than usual.", "Radium and protactinium have no stable isotopes, so this crystal is radioactive.", "Its gap is called direct or indirect in the zone of the magnetic cell, which is twice as large as the crystal's primitive cell and folds its bands.", "In our tests on oxides, the gap in r²SCAN with a U missed measured ones by 0.5 eV on average, and was about as often too wide as too narrow.", "r²SCAN+U can choose the wrong magnetic order, or give one to a crystal that really has none."], "values": {"formation_energy_eV_per_atom": -3.272, "energy_above_hull_meV_per_atom": 0, "band_gap_eV": 2.86, "gap_is_direct": false, "least_direct_gap_eV": 2.89, "density_g_per_cm3": 9.13, "volume_Å3_per_atom": 15.12, "magnetic_order": "antiferromagnetic", "kind_of_order_is_decided_in_this_method": true, "net_moment_μB_per_formula_unit": 0.0, "formation_energy_with_spin_orbit_eV_per_atom": -3.282, "band_gap_with_spin_orbit_eV": 2.82, "dimensions_of_bonding": 3, "is_polar": false, "nearest_neighbours_Å": {"Cr–O": 2.04, "Pa–O": 2.18, "Ra–O": 2.99}, "neighbours": {"Ra": "12 O at 2.99 Å [RaO₁₂ cuboctahedron]", "Cr": "6 O at 2.04 Å [CrO₆ octahedron]", "Pa": "6 O at 2.18 Å [PaO₆ octahedron]", "O": "1 Cr at 2.04 Å, 1 Pa at 2.18 Å and 4 Ra at 2.99 Å"}, "shortest_distances_of_other_pairs_Å": {"Ra–Cr": 3.66, "Ra–Pa": 3.66}, "lowest_mixture_of_other_formulas": [{"formula": "Ra2Pa2O7", "space_group": "Imma", "share_of_atoms": 0.55, "formation_energy_eV_per_atom": -3.725, "structure_is_by_analogy": true}, {"formula": "RaCr2O4", "space_group": "Pmmn", "share_of_atoms": 0.35, "formation_energy_eV_per_atom": -2.54, "structure_is_by_analogy": true}, {"formula": "RaO", "space_group": "Fm-3m", "share_of_atoms": 0.1, "formation_energy_eV_per_atom": -2.601, "structure_is_by_analogy": true}], "energy_above_that_mixture_meV_per_atom": -74}, "structure": {"cell": {"a": 8.456}, "sites": [["Ra", "8c", 0.25, 0.25, 0.25], ["Cr", "4a", 0, 0, 0], ["Pa", "4b", 0.5, 0.5, 0.5], ["O", "24e", 0.2417, 0, 0]], "relaxed_in": "r²SCAN+U (U = 1 eV on Cr)", "before_relaxation": {"source": "a guess, made by putting other elements into another crystal's structure, with its cell estimated from like compounds, by learned potentials and a fit to DFT's volumes", "space_group": "Fm-3m", "cell": {"a": 8.49}, "sites": [["Ra", "8c", 0.25, 0.25, 0.25], ["Cr", "4a", 0, 0, 0], ["Pa", "4b", 0.5, 0.5, 0.5], ["O", "24e", 0.2403, 0, 0]]}}, "notes_on_the_results": {"notes": ["Through its 12 O, Ra shares faces with 6 Ra, 4 Cr and 4 Pa, and corners with 12 Ra. Through its 6 O, Cr shares faces with 8 Ra, and corners with 6 Pa. Through its 6 O, Pa shares faces with 8 Ra, and corners with 6 Cr.", "The relaxed crystal is itself among the listed phases, one built by analogy with a form of Ba₂CrUO₆.", "Occupations of the d shells' natural orbitals, out of 1 for each spin, with U = 1 eV on Cr: Cr, majority 0.98 × 3, 0.31 × 2 and minority 0.23 × 2, 0.09 × 3."]}, "run_times": {"relaxation_and_ground_state": ["r²SCAN+U single point, 7 runs: from 7 s (10 atoms, 4×4×4 k-mesh, light settings) to 33 s (20 atoms, 32 k-points, spin-polarised, light settings) on 4 vCPUs (Intel Xeon), summing to 2.6 min.", "r²SCAN+U single point (20 atoms, 216 k-points, spin-polarised): 28 s on 16 vCPUs (Intel Xeon).", "r²SCAN+U relaxation (10 atoms, 4×4×4 k-mesh, spin-polarised, 5 steps): 56 s on 4 vCPUs (Intel Xeon).", "r²SCAN+U single point with band energies, 3 runs (20 atoms, 216 k-points, spin-polarised): from 25 s (bands at 64 k-points) to 43 s (bands at 48 k-points) on 16 vCPUs, summing to 95 s.", "r²SCAN+U single point with band energies (20 atoms, 36 k-points, bands at 11 k-points, spin-polarised): 49 s on 4 vCPUs (Intel Xeon).", "r²SCAN+U+SOC single point with band energies (20 atoms, 36 k-points, bands at 11 k-points): 4.1 min on 16 vCPUs (Intel Xeon).", "Together these used 1.9 vCPU-hours."]}}